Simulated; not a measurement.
{"series": "Core levels of the products of the adsorption of the hydrogen halides on bare α-Al₂O₃(0001)", "what_changes": "the halogen", "about": "These values are gathered from the members' own records, and the series may have further members that aren't given here. A pair of members is compared in the methods that have both. The methods disagree on it if two put it in opposite orders, each by more than any stated margin, and it's otherwise too close to tell if one is within that margin. Signs are counted likewise. A percentage is null where the mean size is within the margin. Agreement between methods doesn't show that they're right.", "quantities": [{"quantity": "shift of the named atom's line from the free molecule's, in eV", "methods_and_checks": ["Plane-wave PAW DFT in VASP 6.6.1, as the difference of total energies with and without a core hole, corrected on a surface for the hole's periodic images. Each functional takes the same structure, which r²SCAN+rVV10 in our DFT code relaxed, mostly from a learned potential's proposal. Each element's binding energies are tied to one measured line, so the functionals' agreement on their size shows little, and it's their changes between members that test them. The runs have a frozen core, and on our test molecules r²SCAN's 2p shifts of Al, Si, P and S were on average 6 to 7% larger than all-electron PySCF's, by up to 0.6 eV, and some metals' were off by as large a share or more. A small shift whose initial- and final-state parts nearly cancel can be off by a larger one. A member with unlike atoms of an element gives the sort that its note names. Unless the quantity names an element, that atom can be of another element from one member to the next, as the one that binds comes first. Outside metals each face has its own zero, its vacuum level, so a change of binding energy between faces includes that of their potentials, and spectra wouldn't show it as it stands. Members can differ in their site and coverage, and their own records have the known errors."], "members": [{"member": "HF", "note": "1s of F, bonded to Al of the surface; counted from free HF's F bonded to H; its sort is unchecked against measurements", "r²SCAN": -4.74, "HSE06": -4.83, "PBEsol": -4.7}, {"member": "HCl", "note": "2p3/2 of Cl, bonded to Al of the surface; counted from free HCl's Cl bonded to H; its sort is unchecked against measurements", "r²SCAN": -3.74, "HSE06": -3.77, "PBEsol": -3.69}, {"member": "HBr", "note": "3d5/2 of Br, bonded to Al of the surface; counted from free HBr's Br bonded to H; its sort is unchecked against measurements", "r²SCAN": -3.44, "HSE06": -3.45, "PBEsol": -3.38}, {"member": "HI", "note": "3d5/2 of I, bonded to Al of the surface; counted from free HI's I bonded to H; its sort is unchecked against measurements", "r²SCAN": -3.23, "HSE06": -3.22, "PBEsol": -3.16}], "agreement": {"margin": 0.1, "all methods": {"on_each_member's_sign": {"agree": 4, "disagree": 0}, "on_each_pair's_order": {"agree": 6, "disagree": 0}}, "HSE06 against r²SCAN": {"on_each_member's_sign": {"agree": 4, "disagree": 0}, "on_each_pair's_order": {"agree": 6, "disagree": 0}, "mean_difference": -0.03, "mean_absolute_difference_as_percent_of_the_mean_size": 0.9, "mean_absolute_difference_in_changes_between_members_as_percent_of_their_mean_size": 6.6}, "PBEsol against r²SCAN": {"on_each_member's_sign": {"agree": 4, "disagree": 0}, "on_each_pair's_order": {"agree": 6, "disagree": 0}, "mean_difference": 0.055, "mean_absolute_difference_as_percent_of_the_mean_size": 1.5, "mean_absolute_difference_in_changes_between_members_as_percent_of_their_mean_size": 2.1}}}, {"quantity": "shift from the substrate's own line, of a surface atom that the species has changed, in eV", "methods_and_checks": ["Plane-wave PAW DFT in VASP 6.6.1, as the difference of total energies with and without a core hole, corrected on a surface for the hole's periodic images. Each functional takes the same structure, which r²SCAN+rVV10 in our DFT code relaxed, mostly from a learned potential's proposal. Each element's binding energies are tied to one measured line, so the functionals' agreement on their size shows little, and it's their changes between members that test them. The runs have a frozen core, and on our test molecules r²SCAN's 2p shifts of Al, Si, P and S were on average 6 to 7% larger than all-electron PySCF's, by up to 0.6 eV, and some metals' were off by as large a share or more. A small shift whose initial- and final-state parts nearly cancel can be off by a larger one. A member with unlike atoms of an element gives the sort that its note names. Unless the quantity names an element, that atom can be of another element from one member to the next, as the one that binds comes first. Outside metals each face has its own zero, its vacuum level, so a change of binding energy between faces includes that of their potentials, and spectra wouldn't show it as it stands. Members can differ in their site and coverage, and their own records have the known errors."], "members": [{"member": "HF", "note": "2p3/2 of surface Al bonded to 3 O, and to F of the species; its sort is unchecked against measurements", "r²SCAN": -0.1, "HSE06": -0.04, "PBEsol": 0.0}, {"member": "HCl", "note": "2p3/2 of surface Al bonded to 3 O, and to Cl of the species; its sort is unchecked against measurements", "r²SCAN": 0.01, "HSE06": 0.06, "PBEsol": 0.09}, {"member": "HBr", "note": "2p3/2 of surface Al bonded to 3 O, and to Br of the species; its sort is unchecked against measurements", "r²SCAN": 0.01, "HSE06": 0.06, "PBEsol": 0.09}, {"member": "HI", "note": "2p3/2 of surface Al bonded to 3 O, and to I of the species; its sort is unchecked against measurements", "r²SCAN": -0.08, "HSE06": -0.02, "PBEsol": 0.01}], "agreement": {"margin": 0.1, "all methods": {"on_each_member's_sign": {"agree": 0, "disagree": 0, "too_close_to_tell": 4}, "on_each_pair's_order": {"agree": 0, "disagree": 0, "too_close_to_tell": 6}}, "HSE06 against r²SCAN": {"on_each_member's_sign": {"agree": 0, "disagree": 0, "too_close_to_tell": 4}, "on_each_pair's_order": {"agree": 0, "disagree": 0, "too_close_to_tell": 6}, "mean_difference": 0.055, "mean_absolute_difference_as_percent_of_the_mean_size": null, "mean_absolute_difference_in_changes_between_members_as_percent_of_their_mean_size": null}, "PBEsol against r²SCAN": {"on_each_member's_sign": {"agree": 0, "disagree": 0, "too_close_to_tell": 4}, "on_each_pair's_order": {"agree": 0, "disagree": 0, "too_close_to_tell": 6}, "mean_difference": 0.0875, "mean_absolute_difference_as_percent_of_the_mean_size": null, "mean_absolute_difference_in_changes_between_members_as_percent_of_their_mean_size": null}}}]}